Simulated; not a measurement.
{"formula": "ScAl", "space_group": "Pbam", "property": "optical response and colour of a metal", "method": {"name": "r²SCAN", "program": "dft", "known_error": "In our tests on 21 metals, its reflectance near 633 nm missed the measured one by 4 percentage points in the median, but by 19 to 28 in copper, TiN and AuAl₂, and in an earlier test by 38 in VN."}, "notes": ["The spectrum is that of independent particles, without local fields or spin–orbit coupling. The free electrons' damping isn't calculated, but taken as 0.1 eV. The transitions between bands are smeared by 0.1 eV, and their lifetimes, which would smooth peaks and dips, are left out.", "A reflectance is a flat surface's at normal incidence, and the colour is that of its mirror reflection in daylight. They and ε are means over polarisations. The film is free-standing and has that mean ε, and the sunlight is AM1.5G. The sphere is far smaller than the wavelength, and a value for a range is a mean over photon energy.", "The lowest plasmon is taken as the first energy at which ε₁ rises through zero with an ε₂ under 2, or under 5 if that zero is sharp. The strongest peak of energy loss can lie far higher. Over 8 eV ε₁ often grazes zero, so the plasmon can be many eV wide, and another zero could have counted. Its energy hasn't been tested against measurement."], "structure": {"cell": {"a": 5.035, "b": 9.896, "c": 3.116}, "sites": [["Sc", "4g", 0.1826, 0.1378, 0], ["Al", "4h", 0.1755, 0.395, 0.5]], "relaxed_in": "r²SCAN", "starting_structure": "a calculated one from the Open Quantum Materials Database"}, "values": {"unscreened_plasma_energy_of_free_electrons_eV": 3.22, "least_unscreened_plasma_energy_over_polarisations_eV": 2.92, "polarisation_of_plasmon_and_onset": "along a", "lowest_plasmon_eV": 14.29, "interband_onset_eV": null, "reflectance_percent": {"450 nm": 55, "550 nm": 55, "633 nm": 56, "650 nm": 56}, "permittivity_at_633_nm": {"ε1": -0.16, "ε2": 23}, "interband_ε2": {"0.5 eV": 38, "0.75 eV": 31, "1 eV": 32, "1.25 eV": 30, "1.5 eV": 28, "2 eV": 22, "3 eV": 13, "5 eV": 7.4}, "plasmonic_quality_−ε1/ε2_at_633_nm": 0.01, "colour_CIELAB": {"L*": 79, "a*": 1, "b*": 0, "C*": 1}, "sunlight_absorbed_by_an_opaque_piece_percent": 43, "daylight_through_a_10_nm_film_percent": 22, "width_of_hyperbolic_range_eV": 0.0, "absorption_of_a_small_sphere_in_water_um2_per_um3": {"400 to 700 nm": 15, "700 to 1350 nm": 4.6}, "mean_interband_ε2_from_800_to_2500_nm": 31}, "ground_state": {"method": "r²SCAN", "program": "dft", "energy_above_hull_meV_per_atom": 0, "magnetic_order": "none"}, "notes_on_the_results": {"notes": ["The free electrons' plasma energy is 3.22 eV (3.4 along a, 2.9 along b and 3.3 along c). The plasmon is given for light polarised along a, where the crystal conducts best. That polarisation's ε₁ first rises through zero at 0.78 eV, but with an ε₂ of 30 that is too damped to count as a plasmon. The lowest zero that is sharp, or has little loss, is the plasmon at 14.29 eV.", "Up to 8 eV, the mean ε₂ of the transitions between bands has a local peak of 12 at 5.9 eV. For light polarised along a, the ε₂ of the transitions between bands is already over 1 at 0.3 eV, the lowest energy that is looked at, so no onset is given. A clear window, in which it stays under 1 just above the plasmon, is looked for only where the plasmon lies under 5 eV.", "At 633 nm, by axis, ε is −1.2 + 21i along a, −0.25 + 19i along b and 0.99 + 29i along c. Depending on the polarisation, it reflects 55% along a, 53% along b and 59% along c, a contrast of 6 points.", "Between 0.5 and 5 eV, a small sphere of it in water absorbs with its most prominent peak at 4.51 eV, where its cross-section for each volume is 63 μm² per μm³ and ε is −0.72 + 5.9i for the polarisation that absorbs most. The sphere's plasmon needs ε₁ near −3.5 and a small ε₂.", "From 4.81 eV to 5.85 eV, ε₁ is negative for one polarisation and positive for another, and that is the widest of several such stretches. But to count as hyperbolic it has to be larger in size than ε₂ in both, and no such range is 0.05 eV wide. Within that stretch it comes nearest at 5.04 eV, where ε is 1.7 + 6.7i along a, 1.9 + 7.0i along b and −1.6 + 8.5i along c."]}, "run_times": {"this_property": ["r²SCAN single point with independent-particle optics (8 atoms, 360 k-points, 180-point k-mesh for the optics, 96 bands, k·p interpolation between the k-points): 48 s on 4 vCPUs (AMD EPYC)."]}}